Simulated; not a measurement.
{"formula": "Sc4PtAu3", "space_group": "Pmmm", "property": "Mössbauer parameters", "of": {"nucleus": "197Au"}, "method": {"name": "r²SCAN", "program": "dft", "known_error": "Those of linear gold(I) were 11 to 38% too small, and those of square-planar gold(III) up to 1.9 mm/s off, most of all where the measured one is near zero."}, "notes": ["Spin–orbit coupling is left out, which can move the gradients at and beside Pt and Au. In our tests it moved some heavy elements' by next to nothing, and Bi's in Bi₂Se₃ by over half.", "The line was fitted to shifts from −1.47 to +2.45 mm/s, so one outside that range may be further off."], "caution": "Some of these results are doubtful; see the notes after them.", "values": {"sites": {"Au1": {"isomer_shift_mm_per_s": null, "quadrupole_splitting_mm_per_s": -0.16, "Vzz_1e21_V_per_m2": -1.45, "asymmetry": 0.34, "Vzz_axis": "along c"}, "Au2": {"isomer_shift_mm_per_s": null, "quadrupole_splitting_mm_per_s": -0.07, "Vzz_1e21_V_per_m2": -0.63, "asymmetry": 0.22, "Vzz_axis": "along a"}}}, "structure": {"cell": {"a": 3.361, "b": 4.753, "c": 9.491}, "sites": [["Sc", "1a", 0, 0, 0], ["Sc", "1c", 0, 0, 0.5], ["Sc", "2r", 0, 0.5, 0.241], ["Pt", "1f", 0.5, 0.5, 0], ["Au", "1h", 0.5, 0.5, 0.5], ["Au", "2s", 0.5, 0, 0.252]], "relaxed_in": "r²SCAN", "starting_structure": "a calculated one from the Alexandria database"}, "ground_state": {"method": "r²SCAN", "program": "dft", "energy_above_hull_meV_per_atom": 10, "magnetic_order": "none"}, "notes_on_the_results": {"notes": ["The parameters are for atoms at rest. Velocities are for the γ ray of 77.3 keV. The splitting has the sign of eQVzz, for the ground level's tabulated quadrupole moment Q of +547 mb (Stone, IAEA, INDC(NDS)-0833, 2021). A site's number counts its element's sites in the structure's order.", "At Au1 the isomer shift comes out as +5.53 mm/s.", "At Au1, a coarser mesh of k-points changes the quadrupole splitting by 0.03 mm/s.", "At Au2 the isomer shift comes out as +5.80 mm/s.", "At Au2, a coarser mesh of k-points changes the quadrupole splitting by 0.01 mm/s.", "By Löwdin's projections in the DFT code, Au1's d orbitals hold 9.61 electrons, and dxy + dx²−y² − (dxz + dyz)/2 − dz² is −0.01, with z along the axis of Vzz; Au2's d orbitals hold 9.60 electrons, and dxy + dx²−y² − (dxz + dyz)/2 − dz² is 0.00, with z along the axis of Vzz. These counts move charge from anions to cations, so they compare only between sites with like neighbours, and to about 0.03 electron. A positive imbalance makes Vzz more positive, but uneven p orbitals, which aren't counted, often outweigh it.", "The isomer shift is against a source in Pt, from the density at the nucleus by a straight line that is fitted to the measured shifts of 12 sites. It misses those by nearly a fifth of their range, so the shift isn't given as a value.", "The remaining notes are on the crystal's structure and ground state.", "Another structure of this formula, one built by analogy with a form of Ba₄PtAu₃, in space group Pmm2, lies 5 meV per atom below the crystal."]}, "run_times": {"this_property": ["r²SCAN single point with electric field gradients (8 atoms, 2,448 k-points): 3.4 min on 4 vCPUs (Intel Xeon).", "r²SCAN single point with electric field gradients on a coarser k-mesh as a check (8 atoms, 1,200 k-points): 1.8 min on 4 vCPUs (Intel Xeon).", "r²SCAN single point (8 atoms, 576 k-points): 32 s on 4 vCPUs (AMD EPYC).", "Together these used 23 vCPU-minutes."]}}